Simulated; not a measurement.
{"formula": "BaSn2S4", "space_group": "Pnma", "property": "surface energy and band edges", "of": {"face": "(0 1 0)", "terminations": ["half a plane of Sn, with S at 0.33 Å beneath it as cut", "half a plane of Sn, with S at 0.33 Å beneath it as cut"]}, "method": {"name": "r²SCAN+rVV10 on a slab", "program": "dft"}, "notes": ["The cut leaves half of one plane on each side, and a face that ends in a whole plane can have very different values.", "The cut breaks 6.0 Sn–S (2.90 to 2.96 Å) and 4.0 Ba–S (3.11 Å) bonds per nm², for the two new faces together.", "The slab's two sides end in the same planes, but their atoms may lie differently, so its energy and stress are their means, and any pair of numbers has one for each.", "The slab is bare and stoichiometric. A learned potential (PET-OMat) chose its cut and starting positions, from which r²SCAN+rVV10 relaxed it, with its middle held.", "The values leave out spin–orbit coupling.", "The remaining notes are on the crystal's structure and ground state.", "The gap in r²SCAN+rVV10 is typically 20 to 30% too narrow, by our tests."], "caution": "Some of these results are doubtful; see the notes after them.", "structure": {"cell": {"a": 14.942, "b": 8.839, "c": 6.649}, "sites": [["Ba", "4c", 0.2287, 0.25, 0.4689], ["Sn", "4a", 0, 0, 0], ["Sn", "4c", 0.419, 0.25, 0.9047], ["S", "4c", 0.0642, 0.25, 0.7548], ["S", "4c", 0.4219, 0.25, 0.2621], ["S", "8d", 0.1563, 0.5375, 0.2546]], "relaxed_in": "r²SCAN+rVV10", "starting_structure": "a calculated one from the Alexandria database", "slab": {"atoms": 168, "thickness_A": 26.5, "surface_cell": {"a": 13.3, "b": 14.94, "gamma": 90.0}}}, "values": {"mean_surface_energy_J_per_m2": null, "ionisation_energy_eV": null, "electron_affinity_eV": null}, "ground_state": {"method": "r²SCAN+rVV10", "program": "dft", "energy_above_hull_meV_per_atom": 102, "magnetic_order": "none"}, "notes_on_the_results": {"notes": ["More than 3.5 Å below the face, neighbouring atoms move 0.9 Å against each other as the slab relaxes, so it may no longer be a piece of this crystal. So its figures are unreliable, and none is given as a value."], "on_the_method": {"known_error": "None applies, since it gives no value."}}, "run_times": {"this_property": ["The learned potential PET-OMat, first guess at the structure, which DFT may not use (28 atoms): 15 s on 4 vCPUs (AMD EPYC).", "The learned potential PET-OMat, screening and relaxations of candidate slabs, 3 runs (at most 128 atoms): from 91 s (1 face) to 10 min (13 faces) on 16 vCPUs (Intel Xeon), summing to 14 min.", "r²SCAN+rVV10 relaxation in a fixed cell, 12 runs (cell with vacuum): from 23 s (56 atoms, 2 k-points, 6 steps) to 9.8 min (168 atoms, 4 k-points, 10 steps) on 16 vCPUs, summing to 41 min.", "r²SCAN+rVV10 single point, 23 runs: from 13 s (28 atoms, 24 k-points) to 9.3 min (112 atoms, 36 k-points, cell with vacuum) on 16 vCPUs, summing to 48 min.", "r²SCAN+rVV10 single point, 2 runs (28 atoms, 4 k-points, cell with vacuum): 2.1 to 2.7 min each on 4 vCPUs (Intel Xeon).", "r²SCAN+rVV10 single point with band energies, 7 runs: from 17 s (28 atoms, 18 k-points, bands at 1 k-point) to 21 min (168 atoms, 4 k-points, bands at 12 k-points, cell with vacuum) on 16 vCPUs, summing to 40 min.", "r²SCAN+rVV10 single point with band energies (28 atoms, 8 k-points, bands at 1 k-point): 37 s on 4 vCPUs (Intel Xeon).", "HSE06 single point with band energies (28 atoms, 8 k-points, bands at 2 k-points): 35 s on 32 vCPUs (Intel Xeon).", "HSE06 single point, 3 runs (cell with vacuum): from 56 s (28 atoms, 4 k-points) to 1.9 min (56 atoms, 2 k-points) on 16 vCPUs (Intel Xeon), summing to 3.8 min.", "Together these used 40 vCPU-hours.", "These runs were for 6 cuts of its faces together."]}}